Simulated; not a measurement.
{"formula": "CrMnB", "space_group": "C2/c", "property": "magnetocrystalline anisotropy and orbital moments", "method": {"name": "r²SCAN with spin–orbit coupling, in the projected form, by second variation, summed by tetrahedra, without the spins' canting", "program": "dft", "known_error": "On 20 ferromagnetic metals in our tests, given their measured structures and orders, it had the measured easy direction for 16 and the anisotropy constant within a factor of two for 10, but another order can reverse its sign. r²SCAN has no unique form for spins that can tilt. On 60 random magnets with small cells, in the DFT code but with smearing, older PAW data and coarser k-meshes, the spin–orbit part in its multicollinear form, which we trust less, differed from the projected form's by a median of 21%, and had the other sign for 6."}, "notes": ["These values belong to the calculated collinear order, which may well not be the real one, and another order would have others.", "The remaining notes are on the crystal's structure and ground state.", "r²SCAN puts the magnetic metals Cr, Fe and Co too low in energy beside many of their compounds, so one that has been made can seem unstable, most of all where that element is among its competing phases.", "r²SCAN can give a metal moments that are too large, or that the real one lacks, and can choose the wrong order."], "values": {"anisotropy_constant_MJ_per_m3": 0.32, "anisotropy_energy_meV_per_magnetic_atom": 0.028, "easy_axis": "[0.44 0 1]", "hard_axis": "[1 0 0.06]", "direction_is_clear_of_the_k_point_error": true, "orbital_moments_μB": {"spins along [0.44 0 1]": {"Cr": -0.004, "Mn": 0.017}, "spins along b": {"Cr": -0.006, "Mn": 0.013}}}, "structure": {"cell": {"a": 7.338, "b": 4.199, "c": 8.213, "beta": 116.35}, "sites": [["Cr", "8f", 0.1696, 0.1248, 0.2547], ["Mn", "8f", 0.086, 0.384, 0.9156], ["B", "8f", 0.1117, 0.112, 0.5]], "relaxed_in": "r²SCAN", "starting_structure": "a calculated one from the Open Quantum Materials Database"}, "ground_state": {"method": "r²SCAN", "program": "dft", "energy_above_hull_meV_per_atom": 60, "magnetic_order": "antiferromagnetic"}, "notes_on_the_results": {"notes": ["In the calculated order, spins are opposed in all of the Cr–Cr pairs at 2.43 Å and in 1/3 of the Mn–Mn pairs at 2.45 Å. The real crystal's pattern can be another.", "Spin–orbit coupling is added to the collinear state by second variation. In r²SCAN the spin moments within atomic spheres are Cr ±1.56, Mn ±1.96, B ±0.08 μB. The magnetic atoms are taken to be those of Cr and Mn.", "The easiest direction is [0.44 0 1]. Spins along b cost 0.0282 meV per magnetic atom more, and along [1 0 0.06], the hardest, 0.0371. The barrier between the first two is K = 0.318 MJ/m³, to within about 0.007 from the k-points and how they are summed.", "In meV per magnetic atom, the energy along b less that along [0.44 0 1] is made of +0.0378 from spin–orbit coupling in second variation with smearing, −0.0002 from removing the smearing and −0.0094 from the dipolar fields between the atoms (without a sample's shape). Half the change in each element's spin–orbit energy is Cr −0.0064, Mn +0.0437, B +0.0001. That splits what two elements cause together equally between them, and would add up to the first part if second order were exact.", "Orbital moments are means over a site's atoms, projected on orthogonalised (Löwdin) atomic orbitals, in second variation, and positive where parallel to the atom's spin.", "The dipolar part is summed over the spin density of the run without spin–orbit coupling. It leaves out each atom's field on itself, taking an atom to be all the points that lie nearest to it. With touching spheres as the atoms, it would be −0.0097 meV per magnetic atom, in place of −0.0094.", "In its projected form, r²SCAN sees the spin density only along the direction that is being tested, so a tilt of the spins away from that direction has no exchange field. Symmetry lets the spins cant when they lie along some of these directions. The projected form leaves out the energy of that canting, which can exceed the whole anisotropy, and reverse its sign.", "The finest k-mesh has 2,592 points. The directions' energies are summed on it by tetrahedra, which have no smearing but converge more slowly with the k-mesh. The density, the spin and orbital moments and the elements' shares have a Gaussian smearing of 0.1 eV. The PAW data and the cutoff, of 528 eV, are the defaults of the DFT code.", "The anisotropy is for 0 K, and includes the dipolar energy. We haven't tested the orbital moments against measurements. The anisotropy belongs to the distorted crystal, and can be quite different in space group Fddd, with which the relaxation began.", "The remaining notes are on the crystal's structure and ground state.", "The crystal's relaxation began in space group Fddd with 12 atoms in the primitive cell, and didn't keep that symmetry."]}, "run_times": {"this_property": ["r²SCAN single point (12 atoms, 324 k-points, spin-polarised): 62 s on 8 vCPUs (Intel Xeon).", "NumPy and SciPy, dipolar sum over the spin density: 7 s on 8 vCPUs (Intel Xeon).", "r²SCAN single point with force-theorem magnetic anisotropy, continued from the converged state (12 atoms, 324 k-points, 2,592-point k-mesh for the non-self-consistent bands, spin-polarised): 12 min on 8 vCPUs (Intel Xeon).", "Together these used 1.8 vCPU-hours."]}}